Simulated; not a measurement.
{"formula": "K2NdErTe4", "space_group": "P2/m", "property": "band gap", "method": {"name": "HSE06, without phonons or spin–orbit coupling, but for the values that name the coupling", "program": "our DFT code", "known_error": "In our tests on six semiconductors with 4f electrons in the core, HSE06's gap was narrower than the measured one, mostly an edge of absorption, by 0.35 eV on average and by up to 0.6."}, "notes": ["Real 4f levels can lie within the gap, and absorb light below it.", "Coordinates of k are in the reciprocal axes of the conventional cell.", "The remaining notes are on the crystal's structure and ground state.", "Nd and Er are calculated as trivalent, with their 4f electrons held in the core, so those moments and levels are left out. Their PAW files are pslibrary's, regenerated with an added f projector that was set by agreement with VASP.", "The ground state's values with spin–orbit coupling are our DFT code's without it, plus the changes that VASP finds in r²SCAN, since our DFT code can't add it with our PAW files that hold 4f electrons in the core."], "caution": "The crystal's structure or ground state is in some doubt; see the notes after the results.", "structure": {"cell": {"a": 7.804, "b": 4.5, "c": 8.513, "beta": 107.76}, "sites": [["K", "1a", 0, 0, 0], ["K", "1e", 0.5, 0.5, 0], ["Nd", "1f", 0, 0.5, 0.5], ["Er", "1g", 0.5, 0, 0.5], ["Te", "2m", 0.2475, 0, 0.7161], ["Te", "2n", 0.2714, 0.5, 0.2885]], "relaxed_in": "r²SCAN+rVV10", "starting_structure": "a calculated one from the Alexandria database"}, "values": {"band_gap_eV": 1.86, "gap_type": "direct", "valence_top_at": "Γ", "conduction_bottom_at": "Γ", "least_direct_gap_eV": 1.86, "band_gap_with_spin_orbit_eV": 1.56, "least_direct_gap_with_spin_orbit_eV": 1.56}, "ground_state": {"method": "r²SCAN+rVV10", "program": "our DFT code", "energy_above_hull_meV_per_atom": 5, "band_gap_eV": 1.5, "band_gap_with_spin_orbit_eV": 1.2, "magnetic_order_without_4f_moments": "none"}, "notes_on_the_results": {"notes": ["The conduction bands are as low at the zone-boundary point k = (0.5, 0.5, −0.5), to within 0.01 eV.", "The gap with spin–orbit coupling is HSE06's, less the 0.30 eV that the coupling takes from the gap in VASP's r²SCAN on this structure. That is only an estimate, and may be too wide, since VASP's band edges weren't searched for. The least direct gap with it is estimated in the same way. The coupling can't be added in our DFT code, since our PAW files with 4f electrons in the core are only scalar-relativistic.", "The remaining notes are on the crystal's structure and ground state.", "The ground state's band edges weren't searched for again with spin–orbit coupling, so its gap with that may be too wide."]}, "run_times": {"this_property": ["Our DFT code, HSE06 single point with band energies (8 atoms, 54 k-points, bands at 3 k-points): 2.8 min on 16 vCPUs (Intel Xeon)."]}}